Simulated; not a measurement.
{"formula": "Mg2SiSe4", "space_group": "Pnma", "property": "point defect", "of": {"defect": "Al on Mg's site", "site": ["Mg", "4a", 0, 0, 0]}, "method": {"name": "HSE06 supercell at one k-point, with the atoms held where r²SCAN left them after a search in PBEsol, and corrected for its size", "program": "VASP 6.6.1, with our DFT code for the band gap and the permittivities, and pydefect 0.10.1 for the correction", "known_error": "Twenty donors' levels were 0.13 eV from measured ones on average, but the eight deeper than 0.1 eV were 0.3 off and the worst 1.2."}, "notes": ["Only the nearest neighbours are listed, so longer bonds may be left out.", "The remaining notes are on the crystal's structure and ground state.", "The gap in r²SCAN is typically 20 to 30% too narrow, by our tests."], "caution": "Some of these results are doubtful; see the notes after them.", "structure": {"cell": {"a": 13.405, "b": 7.831, "c": 6.254}, "sites": [["Mg", "4a", 0, 0, 0], ["Mg", "4c", 0.2318, 0.25, 0.4939], ["Si", "4c", 0.4111, 0.25, 0.9045], ["Se", "4c", 0.0677, 0.25, 0.7431], ["Se", "4c", 0.4076, 0.25, 0.2646], ["Se", "8d", 0.1673, 0.5212, 0.2491]], "relaxed_in": "r²SCAN", "starting_structure": "a calculated one from the Materials Project"}, "values": {"host_band_gap_eV": 3.07, "stable_charges": null, "transition_levels": [{"charges": "+1/0", "above_valence_band_eV": null, "below_conduction_band_eV": null}, {"charges": "0/-1", "above_valence_band_eV": null, "below_conduction_band_eV": null}]}, "ground_state": {"method": "r²SCAN", "program": "our DFT code", "energy_above_hull_meV_per_atom": 0, "magnetic_order": "none"}, "notes_on_the_results": {"notes": ["Charges from +1 to −3 were calculated, in a supercell of 56 atoms whose images lie 10.0 Å apart. There, at one mean-value k-point, away from Γ, VASP relaxed 19 defect structures with PBEsol, and then, with r²SCAN, the best at each charge that the defect held. A relaxation stops, often at its first step in the second functional, once it is predicted to gain under 4 meV more in the first or 8 meV in the second, and that gain is counted. One that runs out of steps may have up to 50 meV left. The size correction (after Kumagai and Oba) uses a static permittivity of 9.4 to 10.7 by axis. Of two sites it is on the one that is lowest at a charge of +1, by 0.26 eV in PBEsol. Its other charges were started only there, and on another site its levels may differ.", "VASP then ran HSE06 on five of the defect's structures and on the perfect cell, with the atoms held. Those are the states that were stable in r²SCAN or might become so, and the hybrid hasn't tested any other charge. The valence-band top is the perfect cell's highest level, moved by r²SCAN's step from its k-point to the true top, and the gap of 3.1 eV is HSE06's by our DFT code.", "As the Fermi level rises through the gap, the defect's charge seems to go from +1 to 0, then −1. (+1/0) isn't settled: at a charge of 0, the study in r²SCAN, with self-interaction taken out, traps its electron, and the hybrid binds it less than that study does, and by under 0.6 eV if at all, on a structure from that study. Whatever that state's energy, the charges +1 and −1 cross 2.84 eV above the valence-band top and 0.23 eV below the conduction-band bottom, so the donor level is at least that deep. (0/−1) isn't settled: at a charge of 0, the study in r²SCAN, with self-interaction taken out, traps its electron, and the hybrid binds it less than that study does, and by under 0.6 eV if at all, on a structure from that study. The charge of −1 may not be stable at all, since the state at a charge of 0 may lie lower.", "Counting from the valence-band top, the study from r²SCAN's energies, in the same gap, has (+1/0) at 2.55 eV. That study's energy at a charge of 0 isn't plain r²SCAN's, whose self-interaction tends to spread a carrier. The trapped electron's energy is taken from its orbital, as calculated in the same structure without that carrier. Not all of that study's levels are settled.", "At a charge of +1, it has 6 Se at 2.57 to 2.65 Å, where Mg had 6 Se at 2.69 to 2.74 Å. At a charge of −1, it has 6 Se at 2.41 to 2.75 Å, where Mg had 6 Se at 2.69 to 2.74 Å.", "With self-interaction taken out, the study in r²SCAN traps an electron 0.52 eV from the conduction-band bottom, at a charge of 0. Methods can differ by half an eV or more on such a carrier, even on one structure.", "These further numbers aren't settled. A state at a charge of 0 isn't counted, since a carrier is bound less than in r²SCAN with its self-interaction taken out. If it is counted, then by HSE06's own states, at +1, 0, −1 and −2, (+1/0) lies 0.30 eV below the conduction-band bottom, and (0/−1) lies 0.16 eV below the conduction-band bottom.", "No starting structure put a second electron into the first one's distortion, so a state with two may lie lower than any here, which would deepen its level or add one.", "HSE06 often makes so wide a gap too narrow, by a few tenths of an eV or, in the widest, by over 2 eV, so levels may lie further from one edge or both than is given, and one just inside the true gap may be missed."]}, "run_times": {"this_property": ["Our DFT code, r²SCAN single point (28 atoms, 18 k-points): 23 s on 4 vCPUs (AMD EPYC).", "Our DFT code, HSE06 single point (28 atoms, 18 k-points): 1.9 min on 32 vCPUs (AMD EPYC).", "Our DFT code, r²SCAN single point with band energies (28 atoms, 32 k-points, bands at 4 k-points): 14 s on 16 vCPUs (AMD EPYC).", "Our DFT code, r²SCAN DFPT Γ-point phonons, permittivity and Born charges with their ground state (28 atoms, 24 k-points, further k-points of its own for the field's response): 3.7 min on 16 vCPUs (AMD EPYC).", "pydefect, finite-size charge corrections, 28 runs: 2 to 4 s each on 4 vCPUs, summing to 69 s.", "Its runs, timed or not, include those on the perfect crystal, and the semilocal search for the defect's structures."]}}